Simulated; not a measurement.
{"formula": "ZnCoGe2O6", "space_group": "P-1", "property": "band gap and magnetic moments under pressure", "method": {"name": "r²SCAN+U (U = 2.3 eV on Co), from cells of slightly less and more volume with the shape and atoms relaxed, at 0 K", "program": "dft", "known_error": "In our tests of r²SCAN on nine mostly stiff crystals without moments, the gap's dE/d ln V was on average 1.0 eV from the measured one and its dE/dP 7 meV per GPa, though a soft crystal's error per GPa can be many times that, and those tests say nothing of a magnet's slopes."}, "notes": ["The remaining notes are on the crystal's structure and ground state.", "In our tests on oxides, the gap in r²SCAN with a U missed measured ones by 0.5 eV on average, and was about as often too wide as too narrow.", "r²SCAN+U can choose the wrong magnetic order, or give one to a crystal that really has none.", "With a U, an order of the d orbitals can distort a crystal far more than it really does."], "caution": "Some of these results are doubtful; see the notes after them.", "structure": {"cell": {"a": 5.188, "b": 6.65, "c": 6.651, "alpha": 85.64, "beta": 81.08, "gamma": 80.69}, "sites": [["Zn", "2i", 0.2494, 0.264, 0.233], ["Co", "2i", 0.251, 0.9089, 0.5937], ["Ge", "2i", 0.2192, 0.7914, 0.1063], ["Ge", "2i", 0.2798, 0.3939, 0.707], ["O", "2i", 0.0829, 0.2928, 0.9261], ["O", "2i", 0.1114, 0.6276, 0.6393], ["O", "2i", 0.1356, 0.9724, 0.2916], ["O", "2i", 0.3643, 0.2063, 0.5279], ["O", "2i", 0.3862, 0.8597, 0.8732], ["O", "2i", 0.4184, 0.573, 0.2082]], "relaxed_in": "r²SCAN+U (U = 2.3 eV on Co)", "starting_structure": "a calculated one from the Materials Project"}, "values": {"gap_slope_with_pressure_meV_per_GPa": null, "gap_slope_with_log_volume_eV": null, "least_direct_gap_slope_with_log_volume_eV": null, "log_moment_slope_with_log_volume": 0.02, "hydrostatic_bulk_modulus_GPa": 94.1}, "ground_state": {"method": "r²SCAN+U", "program": "dft", "energy_above_hull_meV_per_atom": 38, "band_gap_eV": 2.17, "magnetic_order": "antiferromagnetic"}, "notes_on_the_results": {"notes": ["With 2% less and more volume (steps of 0.02 in ln V), and the shape and atoms relaxed, in the same magnetic order, the pressure changes by +2.24 and −1.52 GPa, which is a bulk modulus of 94.1 GPa. Each 1% of volume changes a by 0.32%, b by 0.45% and c by 0.41%, and the angles too.", "The r²SCAN+U gap changes by −44 meV when squeezed and by +66 meV when stretched. Those make no single slope. The squeezed side alone gives a dE/d ln V of 2.20 eV and the stretched side 3.32, and neither counts as a result.", "The least direct gap changes by −32 meV when squeezed and by +54 meV when stretched. Those make no single slope. The squeezed side alone gives a dE/d ln V of 1.61 eV and the stretched side 2.70, and neither counts as a result.", "The integral of the spin density's size, which is 0.30 μB per atom, changes by −0.03% when squeezed and by +0.03% when stretched, so d ln m/d ln V is 0.02.", "The remaining notes are on the crystal's structure and ground state.", "The crystal's structure is within 0.1 Å of space group C2/c.", "The crystal's relaxation began in space group C2/c with 20 atoms in the primitive cell, and didn't keep that symmetry."]}, "run_times": {"this_property": ["r²SCAN+U relaxation in a fixed cell, 9 runs (40 atoms, 84 k-points, spin-polarised): from 62 s (2 steps) to 3.1 min (5 steps) on 16 vCPUs (AMD EPYC), summing to 20 min.", "r²SCAN+U single point with band energies, 3 runs (40 atoms, 84 k-points, bands at 41 k-points, spin-polarised): 60 to 77 s each on 16 vCPUs (AMD EPYC), summing to 3.3 min.", "Together these used 6.3 vCPU-hours."]}}